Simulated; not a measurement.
{"formula": "Cs2K3NiAs2", "space_group": "P6_3/mmc", "property": "electric field gradients and quadrupole couplings", "method": {"name": "r²SCAN+rVV10", "program": "our DFT code", "known_error": "In our tests on 74 crystals, none a known magnet or with a U, 83 quadrupole couplings lay typically 10% from the measured ones, but small ones can be far off, and in four salts with nearly degenerate d orbitals Fe's Mössbauer splittings were mostly 1.6 to 3 times too large."}, "notes": ["The gradients are for atoms at rest. Vzz is the tensor's principal value of largest size. A coupling is the size of eQVzz/h, for the isotope's tabulated quadrupole moment Q (Stone, IAEA, INDC(NDS)-0833, 2021). A site's number counts its element's sites in the structure's order.", "The gradient at Ni is less sure than the known error says. In our repeats of gradients over 0.3 × 10²¹ V/m² that passed our other checks, our DFT code's and VASP's sizes differed by over a quarter at 17 of 48 sites of Ni and 12 of 44 of Ir, against 4% of all others.", "The gradients are those of the magnetic state, whose order, uneven filling of the orbitals or slight distortion can give a site a gradient or an asymmetry that the structure's symmetry forbids. Where it makes a site's atoms differ, the largest is given. An NQR line leaves out the hyperfine field of that order, which would split it.", "The remaining notes are on the crystal's structure and ground state.", "r²SCAN+rVV10 can choose the wrong magnetic order, or give one to a crystal that really has none."], "caution": "The crystal's structure or ground state is in some doubt; see the notes after the results.", "values": {"sites": {"Cs": {"Vzz_1e21_V_per_m2": -2.71, "asymmetry": 0.34, "isotope": "133Cs", "quadrupole_coupling_size_MHz": 0.225, "highest_NQR_line_MHz": 0.048}, "K1": {"Vzz_1e21_V_per_m2": 2.06, "asymmetry": 0.15, "isotope": "39K", "quadrupole_coupling_size_MHz": 3.01, "highest_NQR_line_MHz": 1.51}, "K2": {"Vzz_1e21_V_per_m2": 3.93, "asymmetry": 0.05, "isotope": "39K", "quadrupole_coupling_size_MHz": 5.73, "highest_NQR_line_MHz": 2.86}, "Ni": {"Vzz_1e21_V_per_m2": -1.82, "asymmetry": 0.63, "isotope": "61Ni", "quadrupole_coupling_size_MHz": 7.12, "highest_NQR_line_MHz": 3.79}, "As": {"Vzz_1e21_V_per_m2": -7.48, "asymmetry": 0.12, "Vzz_axis": "along c (towards a neighbouring Ni)", "isotope": "75As", "quadrupole_coupling_size_MHz": 56.2, "highest_NQR_line_MHz": 28.2}}}, "structure": {"cell": {"a": 5.749, "c": 20.003}, "sites": [["Cs", "4f", "1/3", "2/3", 0.0514], ["K", "2c", "1/3", "2/3", 0.25], ["K", "4e", 0, 0, 0.1592], ["Ni", "2d", "1/3", "2/3", 0.75], ["As", "4f", "1/3", "2/3", 0.6365]], "relaxed_in": "r²SCAN+rVV10", "starting_structure": "a calculated one, made by putting other elements into a structure from the Materials Project or the Crystallography Open Database and relaxing it with the learned potential PET-OMat"}, "ground_state": {"method": "r²SCAN+rVV10", "program": "our DFT code", "energy_above_hull_meV_per_atom": 49, "magnetic_order": "antiferromagnetic", "kind_of_order_is_decided_in_this_method": false}, "notes_on_the_results": {"notes": ["By Löwdin's projections, As's p orbital along the axis of Vzz holds 1.42 electrons, and the two across it 1.43 each on average. These counts move charge from anions to cations, so they compare only between sites with like neighbours, and to about 0.03 electron. In our tests an imbalance of under 0.2 electron followed the gradient poorly.", "The remaining notes are on the crystal's structure and ground state.", "The magnetic order is undecided, since the lowest states are too close to rank with confidence.", "A distortion to a lower symmetry strains the crystal by up to 0.2% and shifts atoms by up to 0.08 Å, which is averaged out in the structure that is given.", "Calculated moments can open a gap as narrow as this crystal's in one that is really a metal, as r²SCAN's do in TaSe₂, though a real gap may also be wider."]}, "run_times": {"this_property": ["Our DFT code, r²SCAN+rVV10 single point with electric field gradients, 2 runs (32 atoms, spin-polarised): 11 min (60 k-points) and 14 min (96 k-points) on 16 vCPUs (Intel Xeon).", "Our DFT code, r²SCAN+rVV10 single point (32 atoms, 150 k-points, spin-polarised): 25 min on 16 vCPUs (Intel Xeon).", "Together these used 13 vCPU-hours."]}}